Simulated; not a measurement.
{"series": "Capture at the (+1/0) level of interstitial Co, in several hosts", "what_changes": "the host", "about": "These values are gathered from the members' own records, and the series may have further members that aren't given here. A pair of members is compared in the methods that have both. The methods disagree on it if two put it in opposite orders, each by more than any stated margin, and it's otherwise too close to tell if one is within that margin. Signs are counted likewise. A percentage is null where the mean size is within the margin. Agreement between methods doesn't show that they're right.", "quantities": [{"quantity": "the level above the valence band, in eV", "methods_and_checks": ["DFT, in supercells of 120 to 224 sites, with the screened hybrid HSE06, r²SCAN with 1/ε∞ of exact exchange (DD-r²SCAN), the middle-range hybrid HISS and plain r²SCAN. Each has its own band edges and its own curves, along the line between the two charges' minima. A small v is a vacancy. HSE06's levels passed their lab check, missing 55 measured ones, mostly in Si, Ge and GaN, by 0.13 eV on average (10% of the gap), while HISS's and r²SCAN's failed it. HSE06's differences within a host missed by 0.14 eV, nearly their own mean size, its only three in oxides were about 0.4 eV too shallow, and no gate oxide or silicon nitride was checked."], "members": [{"member": "Co_i in SiGe, ordered as zinc blende (the real alloy is random)", "HSE06": 1.01, "DD-r²SCAN": 0.93, "HISS": 1.28, "r²SCAN": 0.68}, {"member": "Co_i in silicon", "note": "Its own record has further notes. It's outside the gap in HISS.", "HSE06": 1.12, "DD-r²SCAN": 0.99, "HISS": 1.51, "r²SCAN": 0.55}, {"member": "Co_i in α-Al₂O₃", "note": "0 is never the stable charge. Its own record has further notes.", "HSE06": 7.52, "DD-r²SCAN": 9.13, "HISS": 8.41, "r²SCAN": 6.52}], "agreement": {"margin": 0.03, "all methods": {"on_each_member's_sign": {"agree": 3, "disagree": 0}, "on_each_pair's_order": {"agree": 2}}, "DD-r²SCAN against HSE06": {"on_each_member's_sign": {"agree": 3, "disagree": 0}, "on_each_pair's_order": {"agree": 3, "disagree": 0}, "mean_difference": 0.467, "mean_absolute_difference_as_percent_of_the_mean_size": 18.9, "mean_absolute_difference_in_changes_between_members_as_percent_of_their_mean_size": 26.7}, "HISS against HSE06": {"on_each_member's_sign": {"agree": 3, "disagree": 0}, "on_each_pair's_order": {"agree": 3, "disagree": 0}, "mean_difference": 0.517, "mean_absolute_difference_as_percent_of_the_mean_size": 16.1, "mean_absolute_difference_in_changes_between_members_as_percent_of_their_mean_size": 9.5}, "r²SCAN against HSE06": {"on_each_member's_sign": {"agree": 3, "disagree": 0}, "on_each_pair's_order": {"agree": 2}, "mean_difference": -0.633, "mean_absolute_difference_as_percent_of_the_mean_size": 19.7, "mean_absolute_difference_in_changes_between_members_as_percent_of_their_mean_size": 10.3}}}, {"quantity": "the mean of the two charges' relaxation energies, in eV", "methods_and_checks": ["DFT, in supercells of 120 to 224 sites, with the screened hybrid HSE06, r²SCAN with 1/ε∞ of exact exchange (DD-r²SCAN), the middle-range hybrid HISS and plain r²SCAN. Each has its own band edges and its own curves, along the line between the two charges' minima. A small v is a vacancy. These missed their lab check: 20 in HSE06, mostly in GaN, were too large by 0.17 eV on average (53% of their mean), as an offset and not a factor, though changes within a host were good to 28%."], "members": [{"member": "Co_i in SiGe, ordered as zinc blende (the real alloy is random)", "HSE06": 0.01, "DD-r²SCAN": 0.01, "HISS": 0.01, "r²SCAN": 0.01}, {"member": "Co_i in silicon", "note": "Its own record has further notes.", "HSE06": 0.12, "DD-r²SCAN": 0.1, "HISS": 0.16, "r²SCAN": 0.04}, {"member": "Co_i in α-Al₂O₃", "note": "0 is never the stable charge. Its own record has further notes. HSE06's, DD-r²SCAN's and r²SCAN's rest on an extended curve.", "HSE06": 2.41, "DD-r²SCAN": 2.67, "HISS": 2.37}]}, {"quantity": "the classical barrier to capturing an electron, in eV, where the level is in the gap and the curves give one under 2.5", "methods_and_checks": ["DFT, in supercells of 120 to 224 sites, with the screened hybrid HSE06, r²SCAN with 1/ε∞ of exact exchange (DD-r²SCAN), the middle-range hybrid HISS and plain r²SCAN. Each has its own band edges and its own curves, along the line between the two charges' minima. A small v is a vacancy. These missed their lab check: half of 16 in HSE06 were 0.12 to 2.3 eV where the measured activation energy is under 0.09, so a high one doesn't show that the real capture is slow."], "members": [{"member": "Co_i in SiGe, ordered as zinc blende (the real alloy is random)"}, {"member": "Co_i in silicon", "note": "Its own record has further notes. r²SCAN's rests on an extended curve.", "HSE06": 0.02}, {"member": "Co_i in α-Al₂O₃", "note": "0 is never the stable charge. Its own record has further notes. HSE06's, DD-r²SCAN's and r²SCAN's rest on an extended curve."}]}]}